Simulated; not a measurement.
{"formula": "C2H4N2O4", "space_group": "P-1", "property": "band gap under pressure", "method": {"name": "r²SCAN+rVV10, from cells of slightly less and more volume with the shape and atoms relaxed, at 0 K", "program": "dft", "known_error": "In our tests of r²SCAN on nine mostly stiff crystals without moments, the gap's dE/d ln V was on average 1.0 eV from the measured one and its dE/dP 7 meV per GPa, though a soft crystal's error per GPa can be many times that."}, "notes": ["Its molecules, chains or layers are only weakly bound to one another, so the modulus, and any slope per GPa, is rough.", "The remaining notes are on the crystal's structure and ground state.", "In a crystal of molecules, the gap in r²SCAN+rVV10 was typically 35 to 45% narrower than by G₀W₀ in our tests."], "caution": "Some of these results are doubtful; see the notes after them.", "values": {"gap_slope_with_pressure_meV_per_GPa": -62.1, "gap_slope_with_log_volume_eV": 0.92, "least_direct_gap_slope_with_log_volume_eV": 1.01, "hydrostatic_bulk_modulus_GPa": 14.8}, "structure": {"cell": {"a": 7.41, "b": 7.492, "c": 8.301, "alpha": 80.45, "beta": 89.43, "gamma": 79.12}, "sites": [["C", "2i", 0.2171, 0.0618, 0.4154], ["C", "2i", 0.263, 0.1325, 0.1324], ["C", "2i", 0.2316, 0.6496, 0.1512], ["C", "2i", 0.282, 0.4968, 0.4247], ["H", "2i", 0.0951, 0.6134, 0.5882], ["H", "2i", 0.1148, 0.1772, 0.1191], ["H", "2i", 0.1476, 0.7788, 0.0943], ["H", "2i", 0.1971, 0.5361, 0.0992], ["H", "2i", 0.3314, 0.2495, 0.1258], ["H", "2i", 0.3157, 0.0489, 0.0409], ["H", "2i", 0.3768, 0.6545, 0.1391], ["H", "2i", 0.3997, 0.83, 0.5436], ["O", "2i", 0.0906, 0.1904, 0.4147], ["O", "2i", 0.1025, 0.055, 0.7351], ["O", "2i", 0.1699, 0.4306, 0.8382], ["O", "2i", 0.1827, 0.6316, 0.3213], ["O", "2i", 0.3106, 0.0139, 0.2883], ["O", "2i", 0.3111, 0.8095, 0.8097], ["O", "2i", 0.388, 0.2661, 0.7186], ["O", "2i", 0.4125, 0.3854, 0.3933], ["N", "2i", 0.2046, 0.5108, 0.5769], ["N", "2i", 0.2293, 0.9358, 0.709], ["N", "2i", 0.2593, 0.3937, 0.7197], ["N", "2i", 0.2925, 0.9364, 0.5519]], "relaxed_in": "r²SCAN+rVV10", "starting_structure": "a measured one from the Crystallography Open Database"}, "ground_state": {"method": "r²SCAN+rVV10", "program": "dft", "energy_above_hull_meV_per_atom": 475, "band_gap_eV": 4.19, "magnetic_order": "none"}, "notes_on_the_results": {"notes": ["With 2% less and more volume (steps of 0.02 in ln V), and the shape and atoms relaxed, the pressure changes by +0.32 and −0.27 GPa, which is a bulk modulus of 14.8 GPa. Each 1% of volume changes a by 0.45%, b by 0.37% and c by 0.31%, and the angles too.", "The r²SCAN+rVV10 gap changes by −19 meV when squeezed and by +18 meV when stretched, so dE/d ln V is 0.92 eV and dE/dP is −62.1 meV per GPa.", "The least direct gap changes by −21 meV when squeezed and by +20 meV when stretched, so its dE/d ln V is 1.01 eV and its dE/dP is −68.3 meV per GPa.", "A slope of under 1 eV in the volume is within the method's error, so even its sign is unsure.", "The remaining notes are on the crystal's structure and ground state.", "Its volume ends 6% smaller than in the measured structure from which it began. The calculation leaves out thermal and zero-point expansion."]}, "run_times": {"this_property": ["r²SCAN+rVV10 relaxation in a fixed cell, 11 runs (48 atoms, 96 k-points): from 23 s (1 step) to 2.5 min (9 steps) on 16 vCPUs (Intel Xeon), summing to 17 min.", "r²SCAN+rVV10 single point with band energies, 3 runs (48 atoms, 3×3×3 k-mesh, bands at 51 k-points): 14 to 21 s each on 16 vCPUs (Intel Xeon), summing to 55 s.", "Together these used 4.9 vCPU-hours."]}}